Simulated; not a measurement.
{"formula": "SmRu2", "space_group": "P6_3/mmc", "property": "surface energy and work function", "of": {"face": "(1 0 -1 0)", "termination": "Sm2Ru, with 2 Ru at 0.76 Å beneath it as cut"}, "method": {"name": "r²SCAN on a slab", "program": "our DFT code", "known_error": "In our r²SCAN tests on four faces of Fe and Ni, work functions were 0.25 to 1.0 eV too low, and Fe's mean surface energy matched measurement; other magnets' are untested."}, "notes": ["Those differ slightly, which adds to the error of any difference between the runs, and can by itself fail a check.", "The slab was started in the crystal's magnetic order, and no other was tried at the face.", "The surface stress is rough: in our test on one face of a metal, it went from 0.8 to 1.9 N/m with the mesh and the thickness.", "The moments are sizes, for each element's outermost atoms, however deep those lie. Each is within a sphere whose radius is about 0.4 of its atom's shortest bond, so a change in that bond at the face changes the value by that alone.", "The cut breaks 33.6 Sm–Ru (3.10 to 3.24 Å), 8.4 Ru–Ru (2.59 Å) and 8.4 Sm–Sm (3.27 Å) bonds per nm², for the two new faces together.", "The slab is bare and stoichiometric. A learned potential (PET-OMat) chose its cut and starting positions, from which r²SCAN relaxed it. A reconstruction may have been missed, and no other thickness was tried.", "The remaining notes are on the crystal's structure and ground state.", "Sm is calculated as trivalent, with its 4f electrons held in the core, so their moment and levels are left out. Its PAW file is pslibrary's, regenerated with an added f projector that was set by agreement with VASP."], "caution": "The crystal's structure or ground state is in some doubt; see the notes after the results.", "structure": {"cell": {"a": 5.261, "c": 9.059}, "sites": [["Sm", "4f", "1/3", "2/3", 0.0668], ["Ru", "2a", 0, 0, 0], ["Ru", "6h", 0.8306, 0.6612, 0.25]], "relaxed_in": "r²SCAN", "starting_structure": "a calculated one from the Materials Project", "slab": {"atoms": 36, "thickness_A": 13.7, "surface_cell": {"a": 5.26, "b": 9.06, "gamma": 90.0}}}, "values": {"surface_energy_J_per_m2": 1.76, "work_function_eV": 2.89, "tensile_surface_stress_averaged_over_directions_N_per_m": 4.0, "outer_atoms_move_out_from_slab_middle_A": {"Sm": 0.19, "Ru": -0.11}, "moment_within_spheres_of_topmost_atoms_μB": {"Ru": 0.74}, "their_moment_within_spheres_in_the_crystal_μB": {"Ru": 0.4}}, "ground_state": {"method": "r²SCAN", "program": "our DFT code", "energy_above_hull_meV_per_atom": 0, "magnetic_order_without_4f_moments": "antiferromagnetic", "kind_of_order_is_decided_in_this_method": false}, "notes_on_the_results": {"notes": ["The remaining notes are on the crystal's structure and ground state.", "Learned potentials relaxed some other structures of this formula and put them higher, and DFT didn't calculate them, so one may still be lower.", "The magnetic order is undecided, since the lowest states are too close to rank with confidence. DFT often gives a metal weak moments, outside its 4f shells, that the real one lacks, so this one's may not be real. In the real crystal, ordered 4f spins can induce such weak moments, and set their order.", "The ground state leaves out spin–orbit coupling, which is strong on Ru, and can change or remove the moments, and with them the order and any gap."]}, "run_times": {"this_property": ["The learned potential PET-OMat, first guess at the structure, which DFT may not use (12 atoms): 9 s on 4 vCPUs (AMD EPYC).", "The learned potential PET-OMat, screening and relaxations of candidate slabs, 3 runs (at most 96 atoms): from 51 s (1 face) to 4.2 min (12 faces) on 16 vCPUs, summing to 6.5 min.", "Our DFT code, r²SCAN relaxation in a fixed cell (36 atoms, 28 k-points, spin-polarised, cell with vacuum, 6 steps): 9 s on one H100 GPU.", "Our DFT code, r²SCAN single point (36 atoms, 66 k-points, spin-polarised, cell with vacuum): 48 s on one H100 GPU.", "Our DFT code, r²SCAN single point (12 atoms, 990 k-points, spin-polarised): 1.7 min on 16 vCPUs (AMD EPYC).", "Our DFT code, r²SCAN single point (12 atoms, 968 k-points, spin-polarised): 4.4 min on 4 vCPUs (Intel Xeon Platinum 8488C).", "Our DFT code, r²SCAN single point (24 atoms, 528 k-points, spin-polarised): 13 s on one H100 GPU.", "Our DFT code, r²SCAN single point (24 atoms, 576 k-points, spin-polarised): 10 min on 32 vCPUs (Intel Xeon).", "Our DFT code, r²SCAN relaxation in a fixed cell, 5 runs (spin-polarised, cell with vacuum): from 5.0 min (24 atoms, 49 k-points, 4 steps) to 27 min (72 atoms, 16 k-points, 8 steps) on 16 vCPUs, summing to 68 min.", "Our DFT code, r²SCAN single point, 4 runs (spin-polarised): from 85 s (24 atoms, 121 k-points, cell with vacuum) to 8.4 min (36 atoms, 66 k-points, cell with vacuum) on 16 vCPUs (AMD EPYC), summing to 21 min.", "Our DFT code, r²SCAN single point (72 atoms, 36 k-points, spin-polarised, cell with vacuum): 16 min on 32 vCPUs (AMD EPYC).", "Together these used 40 vCPU-hours and 70 s of an H100.", "These runs were for 5 cuts of its faces together."]}}